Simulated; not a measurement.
{"formula": "NaCuPtO4", "space_group": "Imma", "property": "magnetic ground state among collinear orders", "method": {"name": "r²SCAN", "program": "dft", "known_error": "On insulators without a U in our tests, it told rightly whether a magnet has a net moment or is an antiferromagnet in 124 of 135, missed measured ordered moments by 0.4 μB on average, and gave an order to 9 of 22 that really have none. Its competing phases and elements may have used any of our builds. Put on one zero, their energies agreed within 0.13 meV per atom in nine of ten, but about one magnetic run in fifty ended in another state."}, "notes": ["The moments are spins alone, and a site's is that within a sphere whose radius is about 0.4 of its atom's shortest bond.", "A label such as O1 counts that element's sites, in the structure's order.", "The values with spin–orbit coupling rest on a further run, with no atom moved and the spins started along c. All the others leave it out."], "caution": "Some of these results are doubtful; see the notes after them.", "values": {"magnetic_order": "antiferromagnetic", "kind_of_order_is_decided_in_this_method": true, "net_moment_μB_per_formula_unit": 0.0, "site_moments_μB": {"Cu": [0.97, -0.97], "O1": [0.32, -0.32], "O2": [0.15, -0.15]}, "with_spin_orbit": {"sizes_of_spin_moments_μB": {"Cu": 0.97, "O": {"from": 0.15, "to": 0.32}}}, "without_it_on_the_same_k_points": {"sizes_of_spin_moments_μB": {"Cu": 0.97, "O": {"from": 0.15, "to": 0.32}}}, "list_of_orders": [{"order": "parallel spins (0.6 μB on Cu)", "energy_meV_per_magnetic_atom": 0}, {"order": "parallel spins (0.6 μB on only 3/4 of the Cu)", "energy_meV_per_magnetic_atom": 12.8}, {"order": "spins opposed in all of the Cu–Cu pairs at 2.95 Å and all at 5.48 Å (0.6 μB on Cu)", "energy_meV_per_magnetic_atom": 31}, {"order": "the ground state's order (spins opposed in none of the Cu–Cu pairs at 2.95 Å and all at 5.48 Å)", "energy_meV_per_magnetic_atom": 36}]}, "structure": {"cell": {"a": 6.02, "b": 6.259, "c": 8.727}, "sites": [["Na", "4e", 0, 0.25, 0.634], ["Cu", "4c", 0.25, 0.25, 0.25], ["Pt", "4a", 0, 0, 0], ["O", "8h", 0, 0.0402, 0.2297], ["O", "8i", 0.2121, 0.25, 1.0196]], "relaxed_in": "r²SCAN", "starting_structure": "a calculated one from the Alexandria database"}, "ground_state": {"method": "r²SCAN", "program": "dft", "energy_above_hull_meV_per_atom": 0}, "notes_on_the_results": {"notes": ["By their coarse meshes of k-points, the list's energies can be several meV off.", "Spins are parallel out to 3.01 Å, and opposed in all of the Cu–Cu pairs at 5.37 Å and in none at 6.02 Å. The spins form alternating (001) layers, 4.4 Å apart.", "This is the lowest state found from 20 collinear starts. The list's distances and energies, per Cu, are from rougher runs with fewer k-points, on one structure from earlier in the search, far from the final one. With the two compared states relaxed and with the full k-points, this state lies 11.5 meV per Cu below parallel spins. The list leaves out further states, from +39 up.", "This order ends lower than in the list, after a relaxation that strains the crystal by up to 3.1% and shifts atoms by up to 0.19 Å.", "Without a U, the gap in r²SCAN of a compound with moments on an open d shell can be several times too narrow."]}}